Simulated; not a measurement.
{"step": "MoO2(acac)2* → MoO2(CH3C(O)CHC(CH2)O)(acac)* + H*", "covered_by": "acac*, 2 in the cell, or 1.2 a nm²", "abbreviations": {"acac": "acetylacetonate, C5H7O2"}, "face": "Mo(321)", "about": "Part of a network of reactions for the thermal atomic layer deposition of Mo on itself. The slab was cut from the crystal at rev-vdW-DF2's lattice (a = 3.149 Å), and is 8.2 Å thick, with its lowest 45% of atoms held. It has narrow (110) terraces, between close-packed steps. In rev-vdW-DF2's tests of this slab with Cl, CO and an adatom, a finer k-mesh than the energies' moved an energy of adsorption by up to 0.02 eV (0.9%), a wider cell (where the site was the same) by 0.010 eV (0.5%), and more held layers by 0.007 eV (0.4%), where the percentages are of those energies' mean size.", "method": "Plane-wave PAW DFT in our DFT code. rev-vdW-DF2 made the structures and vibrations, from starts that learned potentials proposed, and r²SCAN+rVV10, optB88-vdW and RPBE are single points on those structures. optB88-vdW is close kin to rev-vdW-DF2, so their agreement shows little. RPBE has no dispersion, so it binds large fragments too weakly, to the slab and to each other. A star marks what is adsorbed. Energies are electronic, with no zero-point energy unless they say so. PET-MAD ran with D3 dispersion. The slab is Mo99, with its lowest 45 atoms held, in a cell of 1.67 nm² by 27.5 Å, with a dipole correction. Its k-mesh is 2×2 shifted for structures and 2×2 shifted for energies, which are extrapolated from a Gaussian smearing of 0.2 eV. Each energy had a search for lower electronic states. rev-vdW-DF2's also tested for a magnet, and the other methods have spin only where it found one. In a bond or a structure the slab's atoms are marked (s) and the layer's (l), and z is from the slab's highest atom under the layer alone. Atoms count as bonded within 1.22 times the sum of their covalent radii plus 0.1 Å, and hollows of different stacking aren't told apart. Wavenumbers are with the slab held still, so by the reduced mass the stretch of a bond to one of its atoms is too low, by up to about half where that atom is much the lighter. The layer is held still too, so the stretch of a heavy atom's bond to one of its light atoms can be several times too low. The layer's copies are spectators, and whatever the equation names is added to them. Every structure has that same count, which stay whole on the slab but are arranged anew, and its energy is taken against the layer alone, as its own search arranged it, which needn't be the lowest way. What is added can squeeze the spectators into the rest of a small cell, which can cost more than on a wide face at this coverage. Only a metal atom that is added, bare or in a complex, may bond to spectators, and not if one of its ligands is their like. Any other bond to one counts as another species, and so as another step. Whether such a layer would form, or last at a process's temperature, isn't tested here. Each reactant and product is at its lowest found, in a cell of its own with the whole layer. But MoO2(acac)2* was sought by landing the free molecule, so a lower form may lie behind a barrier. A path may pass through such a form, and the values still count from the given one.", "the_layer_alone_in_rev-vdW-DF2": {"copies_by_their_bonds": {"C to 1 Mo; C to 2 Mo (×2); O to 2 Mo (×2)": 2}}, "search": "The learned potential PET-MAD began 18 scans and 40 guesses with the bonds half made, tried tops in 64 further arrangements of the spectators, and refined the lowest. A further search put DFT's top on the clean face among the spectators. DFT tried only the lowest few paths, and a lower one may exist. Moves between sites, of the spectators too, are taken to be faster than the step.", "known_errors": ["Against 15 barriers of small molecules on Ru, Rh, Ir and NiAl, derived from measurements (three are those of functionals that match molecular beams, one of them RPBE), the mean absolute error was 0.41 eV (46% of the mean size) in rev-vdW-DF2, 0.50 (55%) in r²SCAN+rVV10, 0.35 (39%) in optB88-vdW and 0.16 (18%) in RPBE. On average rev-vdW-DF2 put the 7 from the gas 0.56 eV (77%) too low, the 5 splittings on the surface 0.29 eV (31%) too low and the 3 recombinations 0.28 eV (22%) too high. In rev-vdW-DF2, 29 differences between them of over 0.2 eV (0.87 on average) were 58% off, and 86% had the right sign. So rev-vdW-DF2 missed our pass mark (0.2 eV and 25%, with differences under 50% off and 85% right in sign). RPBE met it. Trends between faces are barely tested. No measured case had a halogen, a precursor or a large ligand, or was on Mo or a silicide.", "In all 26 whole reactions that were checked against tabulated enthalpies (of metal halides, carbonyls and RuO₄), all four methods put the way from the gaseous precursor to the film too far uphill, by a mean 1.6 to 1.9 eV a molecule (47% to 57% of the mean size). Their spread doesn't show this error, and how it's shared among the steps is unknown.", "That check is of clean faces. Among spectators only two values were checked, water's binding among O on Ru and CO's barrier to burning among O on Rh (with 0.44 of a layer, against the measured 0.5), and the mean absolute error was 0.18 eV (20% of the mean size) in rev-vdW-DF2, 0.33 (37%) in r²SCAN+rVV10, 0.18 (21%) in optB88-vdW and 0.27 (30%) in RPBE. These are too few for a pass.", "A lower arrangement may exist. A fragment that is no step's reactant has seldom had such a start.", "Of 161 random states and tops on covered faces, a search twice as long from another seed found one lower by over 0.1 eV for 29 (18%), by 1.12 eV at most, and only a higher one for 25. It found one for 1 of the 2 that had none.", "In 14 random cases with no spin in the narrower cells, VASP's r²SCAN+rVV10 gave the saddles' heights over their two ends within 0.008 eV of this program's on average (1.0% of their mean size), and 0.04 eV at worst."], "outcome": "The top is a saddle that was converged on DFT's forces, with a negative curvature along its mode. DFT relaxations from its two sides gave the structures before and after it. Those could stop at 0.05 eV/Å, so either may be a shelf and no true minimum.", "top_above_the_reactants_eV": {"covered": {"rev-vdW-DF2": 0.94, "r²SCAN+rVV10": 1.03}, "clean": {"rev-vdW-DF2": 0.59, "r²SCAN+rVV10": 0.5, "optB88-vdW": 0.62, "RPBE": 0.42}}, "top_above_the_free_molecule_eV": {"covered": {"rev-vdW-DF2": -5.24, "r²SCAN+rVV10": -5.96, "optB88-vdW": -5.56, "RPBE": -2.03, "range": "3.93 eV, 84% of their mean size (0.72 eV without RPBE)", "signs": "agree"}, "clean": {"rev-vdW-DF2": -6.58, "r²SCAN+rVV10": -7.5, "optB88-vdW": -6.35, "RPBE": -3.12}}, "rise_of_the_top_from_the_clean_face_eV": {"rev-vdW-DF2": 1.34, "r²SCAN+rVV10": 1.54, "optB88-vdW": 0.79, "RPBE": 1.09, "range": "0.75 eV, 63% of their mean size (0.75 eV without RPBE)", "signs": "agree"}, "entrance": "PET-MAD pressed the molecule through the layer onto the slab and lifted it off in several ways, and DFT relaxed only the highest point of the lowest one or two, with the height of its centre held and springs that keep its bonds from stretching far, which can raise it. A point whose layer then moved by over 0.8 Å is passed over, so the easiest way in may be lower. It lay 2.8 Å from the slab, and at -0.64 eV against the free molecule in rev-vdW-DF2. So no clear barrier over the gas was seen, but the potential may hide one further in.", "rates": {"about": "By transition-state theory, at kT/h over the highest in free energy of the top and the two sides, with no tunnelling, diffusion or count of equivalent paths. Where two fragments meet, a constant is per site, and is to be multiplied by both coverages. The adsorbate's atoms vibrate harmonically on a rigid slab, with imaginary modes and those under 50 cm⁻¹ raised to that, which understates the entropy of what is loosely bound. They leave out the layer's own vibrations and the entropy of its arrangements. The products apart have no energy here, so no rise to them is counted.", "°C": [200, 300, 400], "forward": {"rev-vdW-DF2_zero_point_change_to_the_top_eV": -0.13, "rev-vdW-DF2_prefactor_over_the_top_at_300_°C_per_s": "3.6e+12", "log10_rate_constant_per_s": {"rev-vdW-DF2": [3.9, 5.5, 6.6], "r²SCAN+rVV10": [2.9, 4.6, 5.9], "optB88-vdW": [8.0, 8.8, 9.5], "RPBE": [11.7, 11.9, 12.1], "range": [8.8, 7.3, 6.2], "range_without_RPBE": [5.1, 4.2, 3.6]}}, "from_the_gas": {"about": "Of an ideal gas that is trapped at every collision, and then either leaves or takes this step, on 15 sites a nm². It assumes a free way to where the path begins, which may be a ready hole in the layer, so the real chance may be orders of magnitude lower.", "collisions_per_site_and_s_at_10_Pa": [4500.0, 4100.0, 3700.0], "log10_chance_per_collision_if_the_way_in_is_free": {"rev-vdW-DF2": [0.0, 0.0, 0.0], "r²SCAN+rVV10": [0.0, 0.0, 0.0], "optB88-vdW": [0.0, 0.0, 0.0], "RPBE": [0.0, 0.0, 0.0], "range": [0.0, 0.0, 0.0], "range_without_RPBE": [0.0, 0.0, 0.0]}}}, "in_rev-vdW-DF2": {"apart": {"MoO2(acac)2*": "Mo to 6 Mo; O to 2 Mo (×3); C to 1 Mo; C to 3 Mo; H to 1 Mo; C to 2 Mo; O to 3 Mo"}, "along_the_path": {"before": {"eV_against_the_top_on_the_structures_mesh": -0.99, "parting_C11–H14_Å": 1.11, "bonded": "Mo to 6 Mo; C to 2 Mo; O to 1 Mo (×2); C to 1 Mo; O to 2 Mo (×2)"}, "top": {"eV_against_the_top_on_the_structures_mesh": 0.0, "parting_C11–H14_Å": 1.48, "bonded": "Mo to 5 Mo; C to 2 Mo; O to 1 Mo (×4); C to 1 Mo (×2); H to 2 Mo; O to 3 Mo"}, "after": {"eV_against_the_top_on_the_structures_mesh": -0.7, "parting_C11–H14_Å": 2.47, "bonded": "Mo to 5 Mo; C to 2 Mo; O to 1 Mo (×4); C to 1 Mo (×2); H to 3 Mo; O to 3 Mo"}}, "at_the_top": {"bonds_to_the_slab_Å": {"Mo1–Mo(s)": [2.85, 2.97, 2.98, 3.04, 3.07], "C6–Mo(s)": [2.39, 2.41], "O7–Mo(s)": [2.02], "C8–Mo(s)": [2.42], "C11–Mo(s)": [2.59], "H14–Mo(s)": [1.87, 2.15], "O15–Mo(s)": [2.37], "O29–Mo(s)": [2.21], "O30–Mo(s)": [1.88], "O31–Mo(s)": [2.02, 2.13, 2.35]}, "own_bonds_Å": {"C2–C6": 1.51, "Mo1–O7": 2.17, "C6–O7": 1.41, "C6–C8": 1.45, "C8–C10": 1.42, "C10–C11": 1.44, "Mo1–O15": 2.09, "C10–O15": 1.33, "C16–C20": 1.51, "Mo1–O21": 2.16, "C20–O21": 1.28, "C20–C22": 1.41, "C22–C24": 1.4, "C24–C25": 1.49, "Mo1–O29": 2.28, "C24–O29": 1.3, "Mo1–O30": 1.98, "Mo1–O31": 2.14}, "bader_charge_e": -2.85, "bader_charges_e": {"Mo1": 1.65, "C2": 0.03, "C6": 0.24, "O7": -1.04, "C8": -0.16, "C10": 0.6, "C11": -0.14, "O15": -1.15, "C16": 0.01, "C20": 0.79, "O21": -1.12, "C22": -0.04, "C24": 0.7, "C25": -0.04, "O29": -1.15, "O30": -0.98, "O31": -1.08}, "work_function_eV": {"the_layer_alone": 4.11, "with_it": 2.96}, "wavenumbers_cm-1": "983i 60 67 87 102 103 114 121 130 136 144 171 181 185 191 204 208 220 231 248 251 266 276 287 310 342 352 369 394 408 418 425 430 444 496 507 538 541 546 585 587 624 648 678 694 748 759 822 906 920 937 972 987 993 1002 1005 1010 1011 1043 1079 1174 1195 1247 1250 1298 1299 1340 1343 1361 1377 1383 1413 1418 1420 1421 1422 1444 1486 1524 1562 2740 2827 2889 2946 2967 2987 3002 3011 3014 3040 3061 3072 3098", "to_the_nearest_spectators_Å": ["H12–O(l) 2.53", "O31–O(l) 2.82"], "structure_Å": "Mo1 0.00 0.00 1.16; C2 3.95 -1.37 2.94; H3 5.03 -1.22 2.83; H4 3.73 -2.43 2.77; H5 3.65 -1.11 3.98; C6 3.19 -0.51 1.95; O7 1.84 -0.91 1.86; C8 3.48 0.90 1.92; H9 4.36 1.23 2.48; C10 2.54 1.91 1.62; C11 2.90 3.31 1.68; H12 2.08 3.97 1.96; H13 3.80 3.49 2.29; H14 3.68 3.89 0.57; O15 1.28 1.65 1.24; C16 -0.90 0.24 5.51; H17 -0.02 -0.37 5.78; H18 -1.74 -0.03 6.16; H19 -0.62 1.29 5.69; C20 -1.20 0.05 4.05; O21 -0.28 0.43 3.25; C22 -2.44 -0.50 3.67; H23 -3.11 -0.83 4.47; C24 -2.94 -0.57 2.37; C25 -4.30 -1.09 2.08; H26 -4.22 -1.94 1.36; H27 -4.85 -1.42 2.97; H28 -4.91 -0.31 1.57; O29 -2.27 -0.19 1.33; O30 -0.40 -1.87 1.67; O31 -1.11 1.78 0.74; Mo(s) -0.31 -0.77 -1.57; Mo(s) 0.16 2.28 -0.74; Mo(s) -2.35 0.77 -0.66; Mo(s) -0.21 -2.82 0.06; Mo(s) 2.27 -1.50 -0.03; Mo(s) 4.55 -0.12 0.00; Mo(s) 2.45 3.74 -0.83; Mo(s) 4.81 4.99 -0.89; Mo(s) -1.82 3.89 -0.01; O(l) 1.43 6.39 1.60; O(l) -3.25 3.42 1.56"}}, "notes": ["The two faces' tops are bound in unlike ways, so their difference includes a change of path."], "doubts": ["Some of these results are doubtful; see the notes after them."], "notes_on_the_results": {"doubts": ["In rev-vdW-DF2 1 of 5 starts of MoO2(acac)2* on the clean face didn't stay as they were. The lowest of those became MoO(acac)2* + O*, 1.25 eV above the given state, which may be short-lived."]}, "run_times": ["a search for a fragment's layers with the learned potential PET-MAD (225 atoms): 10,186 s on 16 vCPUs (AMD EPYC).", "anneals by molecular dynamics, and relaxations with a learned potential, and not DFT (127 atoms): 119 s on one shared H100.", "relaxations with a learned potential, and not DFT (127 atoms): 2 s on one shared H100.", "rev-vdW-DF2 relaxation of a slab in our DFT code, 4 runs (127 atoms): 215 to 1,168 s each on 16 vCPUs (AMD EPYC).", "rev-vdW-DF2 single point on a slab in our DFT code, with a search for lower electronic states, 4 runs (127 to 158 atoms): 69 to 1,040 s each on 16 vCPUs (AMD EPYC, Intel Xeon).", "a search for a fragment's poses with the learned potential PET-MAD (130 atoms): 2,681 s on 16 vCPUs (Intel Xeon).", "a search for a step's saddles with the learned potential PET-MAD, 3 runs (130 to 158 atoms): 1,480 to 2,365 s each on 16 vCPUs (AMD EPYC, Intel Xeon).", "a search for a fragment's poses among spectators with the learned potential PET-MAD (158 atoms): 2,617 s on 16 vCPUs (Intel Xeon).", "rev-vdW-DF2 search for a saddle and its ends in our DFT code, with the learned potential PET-MAD choosing the steps (158 atoms): 5,465 s on 16 vCPUs (Intel Xeon).", "r²SCAN+rVV10 single point on a slab in our DFT code, with a search for lower electronic states, 2 runs (127 to 158 atoms): 491 to 586 s each on 16 vCPUs (Intel Xeon).", "optB88-vdW single point on a slab in our DFT code, with a search for lower electronic states, 2 runs (127 to 158 atoms): 113 to 119 s each on 16 vCPUs (AMD EPYC, Intel Xeon).", "RPBE single point on a slab in our DFT code, with a search for lower electronic states, 2 runs (127 to 158 atoms): 96 to 104 s each on 16 vCPUs (AMD EPYC, Intel Xeon).", "rev-vdW-DF2 force constants of an adsorbate by finite differences in our DFT code, 6 runs (158 atoms): 1,467 to 2,015 s each on 16 vCPUs (AMD EPYC, Intel Xeon)."]}